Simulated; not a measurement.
{"formula": "AgBiCoF6", "space_group": "P-31c", "property": "band gap and magnetic moments under pressure", "method": {"name": "r²SCAN+U (U = 2.3 eV on Co), from cells of slightly less and more volume with the shape and atoms relaxed, at 0 K", "program": "dft", "known_error": "In our tests of r²SCAN on nine mostly stiff crystals without moments, the gap's dE/d ln V was on average 1.0 eV from the measured one and its dE/dP 7 meV per GPa, though a soft crystal's error per GPa can be many times that, and those tests say nothing of a magnet's slopes."}, "notes": ["The slopes leave out spin–orbit coupling, which can change them.", "The remaining notes are on the crystal's structure and ground state.", "In our tests on five chlorides and bromides, the gap in r²SCAN with a U was up to 1.5 eV too narrow. We have tested no fluoride, whose gap may be several eV too narrow.", "With spin–orbit coupling a gap in r²SCAN+U is usually too narrow, so it needn't be nearer the real one than the gap without.", "r²SCAN+U can choose the wrong magnetic order, or give one to a crystal that really has none."], "caution": "The crystal's structure or ground state is in some doubt; see the notes after the results.", "values": {"gap_slope_with_pressure_meV_per_GPa": -68.7, "gap_slope_with_log_volume_eV": 2.26, "least_direct_gap_slope_with_log_volume_eV": 2.73, "log_moment_slope_with_log_volume": 0.01, "hydrostatic_bulk_modulus_GPa": 32.9}, "structure": {"cell": {"a": 5.863, "c": 9.275}, "sites": [["Ag", "2b", 0, 0, 0], ["Bi", "2c", "1/3", "2/3", 0.25], ["Co", "2d", "2/3", "1/3", 0.25], ["F", "12i", 0.029, 0.376, 0.6341]], "relaxed_in": "r²SCAN+U (U = 2.3 eV on Co)", "starting_structure": "a calculated one from the Alexandria database"}, "ground_state": {"method": "r²SCAN+U", "program": "dft", "energy_above_hull_meV_per_atom": 97, "band_gap_eV": 3.04, "band_gap_with_spin_orbit_eV": 2.59, "magnetic_order": "antiferromagnetic", "kind_of_order_is_decided_in_this_method": false}, "notes_on_the_results": {"notes": ["With 2% less and more volume (steps of 0.02 in ln V), and the shape and atoms relaxed, in the same magnetic order, the pressure changes by +0.68 and −0.63 GPa, which is a bulk modulus of 32.9 GPa. Each 1% of volume changes a by −0.04% and c by 1.08%.", "The r²SCAN+U gap changes by −45 meV when squeezed and by +45 meV when stretched, so dE/d ln V is 2.26 eV and dE/dP is −68.7 meV per GPa.", "The least direct gap changes by −54 meV when squeezed and by +56 meV when stretched, so its dE/d ln V is 2.73 eV and its dE/dP is −83.0 meV per GPa.", "The integral of the spin density's size, which is 0.34 μB per atom, changes by −0.01% when squeezed and by +0.01% when stretched, so d ln m/d ln V is 0.01.", "The remaining notes are on the crystal's structure and ground state.", "The magnetic order is undecided, since the lowest states are too close to rank with confidence."]}, "run_times": {"this_property": ["r²SCAN+U relaxation in a fixed cell, 5 runs (18 atoms, 196 k-points, spin-polarised): from 35 s (1 step) to 62 s (5 steps) on 16 vCPUs (Intel Xeon), summing to 3.8 min.", "r²SCAN+U single point with band energies, 3 runs (18 atoms, 196 k-points, spin-polarised): from 27 s to 34 s (both of those: bands at 35 k-points) on 16 vCPUs (Intel Xeon), summing to 93 s.", "Together these used 85 vCPU-minutes."]}}